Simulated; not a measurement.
{"material": "amorphous Bi₆₃Nb₂₅Al₁₂ oxide", "family": "optical oxide films and glasses", "design": {"base": "Bi", "second": "Nb", "second_percent": 25, "third": "Al", "third_percent": 12, "fourth": null, "fourth_percent": 0}, "nominal_atomic_percent": {"Al": 4.36, "Bi": 22.91, "Nb": 9.09, "O": 63.64}, "method": "One cell of this glass, which learned potentials quenched from the melt and DFT then relaxed. One cell's values scatter about the glass's. Springs kept the hot anions from pairing. So fast a quench leaves more disorder than a real glass has, and the composition may really crystallise or unmix. VASP then calculated the cells in r²SCAN+rVV10 at one k-point, without spin. A cell counts as relaxed if no force is over 0.15 eV/Å. A learned potential proposes how the ions follow a strain or a field, and directions in which it slides are pinned. That can leave one cell's modulus a fifth too high. The moduli are Voigt's averages, an upper bound. Neighbours are counted within 1.32 times the cation's usual distance to its three nearest anions, and their means are over the cations. The mean bond length averages each kind of bond's median. The formation energy is from the elements' crystals and molecules, whose runs had their own cutoff and k-meshes, with no correction. The electrons' responses are plain r²SCAN's. The spectrum is of independent electrons on a finer mesh, with the empty bands raised by HSE06's shift. Tauc's line is fitted where α is 30,000 to 200,000 per cm, and no gap is given where it ends well below the cells' lowest transitions. The index is at 633 nm, from ε∞ in a finite field, with that spectrum's dispersion.", "check_against_measurements": {"summary": "Against measurements on dense films and bulk glasses of oxides and oxynitrides, this method's mean error, and its root-mean-square error in a change, were: density 1% low and 5% (45 cases); Young's modulus 18% low and 21% (29 cases); index 1% high and 3% (34 cases); dielectric constant κ 3% low and 37% (76 cases); Tauc gap 13% low and 23% (31 cases, and 1 with no value). Over amorphous materials of all sorts, they were 1% high and 2% for 50 bond lengths, and 1% high and 13% for 53 coordination numbers. No formation energy or thermal conductivity was compared.", "properties": {"density": {"bar": "met", "least_change_taken_as_resolved": "12%"}, "Young's modulus": {"bar": "missed, with an error in a change of 21% (23% among films), against a bar of 11% and 64% for predicting no change", "least_change_taken_as_resolved": "26%"}, "refractive index": {"bar": "missed, with an error in a change of 4.1% among films, against a bar of 3.5% and 19% for predicting no change", "least_change_taken_as_resolved": "7%"}, "dielectric constant κ": {"bar": "missed, with an error in a change of 37% (45% among films), against a bar of 15% and 90% for predicting no change", "least_change_taken_as_resolved": "57%"}, "Tauc gap": {"bar": "missed, with an error in a change of 23%, against a bar of 9% and 39% for predicting no change", "least_change_taken_as_resolved": "26%"}, "mean bond length": {"bar": "missed, with an error in a change of 2.7% among films, against a bar of 2% and 22% for predicting no change", "least_change_taken_as_resolved": "4%"}, "mean coordination number": {"bar": "missed, with an error in a change of 13% (15% among films), against a bar of 10% and 69% for predicting no change", "least_change_taken_as_resolved": "17%"}}}, "atoms_in_the_cell": {"Al": 5, "Bi": 22, "Nb": 9, "O": 63}, "density_g_per_cm3": 6.864, "youngs_modulus_gpa": 53.827, "mean_coordination": 5.25, "mean_bond_length_angstrom": 2.149, "formation_energy_ev_per_atom": -2.064, "bulk_modulus_gpa": 46.221, "shear_modulus_gpa": 20.609, "failures": [], "structure_from_the_learned_potential": {"cubic_cell_side_angstrom": 11.751, "positions_angstrom": {"Al": [[9.294, 9.587, 6.841], [6.606, 2.639, 9.18], [5.555, 8.789, 2.013], [9.361, 9.557, 3.78], [3.934, 7.737, 9.117]], "Bi": [[8.312, 9.972, 0.375], [0.212, 4.77, 0.505], [4.704, 4.905, 11.162], [0.953, 10.346, 4.0], [3.503, 0.406, 2.43], [11.283, 1.104, 1.522], [1.224, 3.085, 4.007], [11.182, 6.193, 4.228], [3.172, 6.015, 4.954], [6.546, 8.935, 5.457], [7.23, 1.929, 0.369], [11.644, 11.394, 7.575], [9.284, 3.654, 6.576], [6.227, 5.516, 7.841], [8.905, 3.457, 3.122], [8.517, 6.052, 11.109], [3.485, 3.365, 7.441], [10.841, 8.518, 9.936], [5.004, 3.038, 4.276], [10.11, 2.408, 9.91], [5.385, 11.009, 10.752], [3.184, 11.508, 6.414]], "Nb": [[2.438, 1.67, 10.468], [2.46, 7.705, 0.569], [11.21, 8.243, 1.393], [1.4, 8.383, 7.093], [9.534, 0.802, 5.048], [7.092, 8.794, 8.742], [11.001, 6.026, 7.841], [6.445, 5.728, 2.762], [6.918, 11.641, 3.048]], "O": [[7.35, 9.942, 7.155], [9.145, 8.787, 8.435], [8.33, 2.801, 8.753], [8.689, 8.848, 5.262], [4.658, 5.248, 3.586], [8.132, 1.161, 2.28], [9.588, 11.349, 6.679], [6.492, 11.697, 0.764], [6.437, 4.008, 10.33], [5.593, 3.075, 7.837], [3.222, 2.501, 3.079], [3.92, 8.418, 1.499], [0.201, 3.16, 1.917], [10.949, 6.082, 1.813], [3.047, 8.096, 10.575], [5.475, 1.104, 3.357], [10.93, 9.974, 0.919], [2.414, 1.142, 8.706], [8.148, 5.617, 3.489], [6.48, 7.507, 7.013], [4.656, 6.086, 9.321], [3.049, 11.119, 4.276], [10.501, 1.641, 3.603], [10.44, 8.359, 3.15], [7.723, 11.557, 4.726], [9.053, 1.268, 11.33], [0.525, 6.475, 6.402], [9.414, 7.939, 0.114], [7.322, 10.202, 9.986], [11.072, 4.188, 8.01], [8.263, 2.411, 4.886], [0.712, 1.733, 11.19], [3.045, 7.64, 7.606], [2.638, 5.936, 0.738], [11.167, 9.399, 6.838], [6.537, 3.691, 2.783], [7.337, 7.121, 9.643], [1.238, 0.392, 2.515], [3.255, 3.36, 10.43], [3.481, 0.544, 11.492], [0.473, 7.566, 11.558], [6.452, 8.997, 0.519], [10.458, 1.874, 6.351], [8.158, 10.0, 2.592], [5.186, 8.961, 8.976], [6.109, 7.6, 3.228], [6.194, 1.225, 10.154], [0.437, 7.497, 8.644], [10.076, 4.024, 11.31], [3.701, 1.729, 6.085], [5.53, 10.301, 2.919], [6.492, 5.877, 0.932], [1.786, 8.702, 5.309], [1.7, 10.04, 7.938], [1.299, 5.242, 3.663], [9.537, 6.164, 6.822], [10.419, 4.238, 4.664], [2.683, 4.035, 5.447], [10.351, 10.943, 4.185], [1.257, 8.433, 2.056], [10.19, 6.476, 9.681], [1.071, 0.007, 5.86], [4.6, 5.189, 6.536]]}}, "structure_relaxed_by_dft": {"cubic_cell_side_angstrom": 11.674, "positions_angstrom": {"Al": [[9.231, 9.499, 6.788], [6.551, 2.6, 9.124], [5.568, 8.721, 1.99], [9.298, 9.495, 3.746], [3.888, 7.691, 9.081]], "Bi": [[8.326, 10.006, 0.338], [0.174, 4.76, 0.446], [4.661, 4.851, 11.146], [0.977, 10.275, 3.972], [3.491, 0.413, 2.412], [11.174, 1.066, 1.5], [1.124, 3.104, 3.976], [11.029, 6.184, 4.27], [3.117, 6.055, 4.906], [6.474, 8.876, 5.355], [7.238, 1.947, 0.335], [11.58, 11.383, 7.53], [9.22, 3.603, 6.565], [6.201, 5.464, 7.831], [8.879, 3.42, 3.096], [8.426, 6.001, 11.068], [3.427, 3.413, 7.394], [10.784, 8.479, 9.858], [4.894, 3.064, 4.282], [10.084, 2.344, 9.82], [5.351, 10.821, 10.746], [3.197, 11.474, 6.429]], "Nb": [[2.389, 1.634, 10.347], [2.452, 7.64, 0.58], [11.12, 8.187, 1.373], [1.366, 8.333, 7.04], [9.48, 0.776, 5.017], [7.044, 8.735, 8.656], [10.923, 5.95, 7.833], [6.439, 5.689, 2.762], [6.862, 11.588, 3.011]], "O": [[7.337, 9.875, 7.1], [9.097, 8.681, 8.377], [8.266, 2.745, 8.672], [8.641, 8.751, 5.209], [4.652, 5.298, 3.546], [8.139, 1.168, 2.283], [9.526, 11.256, 6.633], [6.454, 11.666, 0.822], [6.438, 4.008, 10.258], [5.535, 3.083, 7.802], [3.172, 2.508, 3.037], [3.954, 8.23, 1.522], [0.195, 3.15, 1.877], [10.806, 6.066, 1.77], [3.0, 8.118, 10.522], [5.456, 1.114, 3.408], [10.824, 9.945, 0.913], [2.365, 1.12, 8.561], [8.128, 5.567, 3.545], [6.41, 7.481, 6.986], [4.593, 6.036, 9.313], [3.066, 11.041, 4.267], [10.485, 1.643, 3.588], [10.436, 8.331, 3.156], [7.702, 11.441, 4.687], [9.029, 1.127, 11.223], [0.478, 6.413, 6.354], [9.342, 7.94, 0.082], [7.298, 10.161, 9.892], [11.019, 4.112, 8.022], [8.211, 2.373, 4.869], [0.656, 1.71, 11.055], [3.018, 7.589, 7.563], [2.574, 5.843, 0.675], [11.109, 9.316, 6.812], [6.51, 3.688, 2.702], [7.27, 7.045, 9.564], [1.242, 0.342, 2.458], [3.224, 3.32, 10.346], [3.357, 0.486, 11.394], [0.455, 7.494, 11.482], [6.372, 9.04, 0.452], [10.446, 1.826, 6.328], [8.107, 9.917, 2.544], [5.135, 8.928, 8.956], [6.186, 7.605, 3.246], [6.131, 1.216, 10.129], [0.471, 7.403, 8.605], [9.934, 3.919, 11.265], [3.731, 1.777, 6.022], [5.484, 10.233, 2.896], [6.472, 5.948, 0.928], [1.764, 8.552, 5.237], [1.71, 9.999, 7.87], [1.24, 5.288, 3.639], [9.442, 6.065, 6.809], [10.41, 4.155, 4.662], [2.672, 4.041, 5.366], [10.302, 10.871, 4.14], [1.265, 8.42, 2.017], [10.138, 6.402, 9.648], [1.087, 0.047, 5.809], [4.554, 5.189, 6.508]]}}, "run_times": ["melt and quench on the learned potential PET-MAD-S 1.6 (with VASP's single points, to correct its pressure), 6 runs (99 atoms): 5,111 to 5,537 s each on 4 vCPUs (AMD EPYC).", "r²SCAN+rVV10 relaxation in VASP, 6 runs (99 atoms): 436 to 2,977 s each on 16 vCPUs (AMD EPYC, Intel Xeon).", "r²SCAN response to a field in VASP, 4 runs (99 atoms): 1,507 to 8,733 s each on 16 vCPUs (AMD EPYC, Intel Xeon).", "r²SCAN response to a field in VASP (again, by damped steps, as the Born charges had missed their sum rule), with no result, 3 runs: 2,343 to 5,307 s each on 16 vCPUs (AMD EPYC, Intel Xeon).", "r²SCAN+rVV10 force constants in VASP, 2 runs (99 atoms): 814 to 1,050 s each on 16 vCPUs (AMD EPYC).", "r²SCAN+rVV10 elastic constants in VASP, 6 runs (99 atoms): 803 to 1,346 s each on 16 vCPUs (AMD EPYC, Intel Xeon).", "HSE06 levels in VASP, 4 runs (99 atoms): 233 to 517 s each on 16 vCPUs (AMD EPYC, Intel Xeon).", "r²SCAN optical spectrum in VASP, 4 runs (99 atoms): 910 to 1,079 s each on 16 vCPUs (AMD EPYC).", "r²SCAN response to a field in VASP (again, by damped steps, as the Born charges had missed their sum rule) (99 atoms): 7,056 s on 16 vCPUs (AMD EPYC)."]}